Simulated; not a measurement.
{"formula": "SrMnIrO6", "space_group": "P312", "property": "electronic permittivity and Born charges", "method": {"name": "HSE06 perturbation theory, with the ions held, on the structure from r²SCAN+U (U = 1.7 eV on Mn), in its magnetic order", "program": "dft", "known_error": "In our tests of HSE06 on 15 magnetic insulators, beside four in which it gave no value or didn't finish, the electronic permittivity was typically 6% from the measured one, and no crystal's mean error was much over 10%, except in two compounds of Eu, whose values were 20 and 51% too high, but no tested crystal had a moment on a 4d or 5d metal."}, "notes": ["The indices and the reflectance, at normal incidence, hold well below the gap and above the vibrations, and the polarisability is by Clausius and Mossotti's relation. A single permittivity is a mean over directions, and the single index and the reflectance follow from the mean electronic permittivity. The principal indices are listed lowest first, and the birefringence is their spread.", "Tensors have x along a and y in the plane of a and b, and a Born tensor is that of the atom at its site's listed position, with a row for each direction of the field.", "The structure's stability wasn't tested in HSE06.", "The values leave out spin–orbit coupling.", "The remaining notes are on the crystal's structure and ground state.", "The magnetic orders were compared without spin–orbit coupling, which is strong on Ir, and can change which is lowest.", "r²SCAN+U can choose the wrong magnetic order, or give one to a crystal that really has none."], "caution": "Some of these results are doubtful; see the notes after them.", "values": {"electronic_permittivity": 5.89, "refractive_index": 2.43, "principal_refractive_indices": [1.889, 2.655, 2.655], "birefringence": 0.766, "reflectance_below_the_gap": 0.173, "electronic_polarisability_Å3_per_formula_unit": 17.7, "electronic_permittivity_tensor": [[7.05, 0, 0], [0, 7.05, 0], [0, 0, 3.57]], "born_charges_e": [{"site": "Sr", "mean": 2.9, "tensor": [[2.41, 0, 0], [0, 2.41, 0], [0, 0, 3.87]]}, {"site": "Mn", "mean": 4.88, "tensor": [[6.79, 0, 0], [0, 6.79, 0], [0, 0, 1.07]]}, {"site": "Ir", "mean": 6.2, "tensor": [[7.67, 0, 0], [0, 7.67, 0], [0, 0, 3.25]]}, {"site": "O", "mean": -2.33, "tensor": [[-3.42, -0.99, -0.55], [-1.69, -2.21, 0.19], [-0.53, 0.31, -1.36]]}]}, "structure": {"cell": {"a": 5.08, "c": 5.366}, "sites": [["Sr", "1a", 0, 0, 0], ["Mn", "1d", "1/3", "2/3", 0.5], ["Ir", "1f", "2/3", "1/3", 0.5], ["O", "6l", 0.0045, 0.379, 0.6961]], "relaxed_in": "r²SCAN+U (U = 1.7 eV on Mn)", "starting_structure": "a calculated one from the Alexandria database"}, "ground_state": {"method": "r²SCAN+U", "program": "dft", "energy_above_hull_meV_per_atom": 0, "magnetic_order": "antiferromagnetic"}, "notes_on_the_results": {"notes": ["Where the gap without exact exchange is narrow or closed, as it is here, HSE06's electronic permittivity can be far off.", "The remaining notes are on the crystal's structure and ground state.", "The crystal has moments on Ir, which has no U, and in our tests on such compounds the gap in r²SCAN+U was typically a third of HSE06's."]}, "run_times": {"this_property": ["HSE06 single point (18 atoms, 48 k-points, spin-polarised): 51 s on 16 vCPUs (Intel Xeon).", "HSE06 DFPT permittivity and Born charges with their ground state (18 atoms, 48 k-points, further k-points of its own for the field's response, spin-polarised): 4.4 min on 32 vCPUs (Intel Xeon).", "Together these used 2.6 vCPU-hours."]}}